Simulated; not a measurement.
{"step": "NH3* + I* → NH2* + HI*", "face": "Rh(111)", "about": "Part of a network of reactions for the thermal atomic layer deposition of Rh on itself. The slab was cut from the crystal at rev-vdW-DF2's lattice (a = 3.811 Å), and is 6.6 Å thick, with its lowest 50% of atoms held. In rev-vdW-DF2's tests of this slab with Cl, CO and an adatom, a finer k-mesh than the energies' moved an energy of adsorption by up to 0.01 eV (0.6%), a wider cell (where the site was the same) by 0.04 eV (2.1%), and more held layers by 0.06 eV (3.0%), where the percentages are of those energies' mean size. The clean slab has no moment in rev-vdW-DF2, but r²SCAN+rVV10 has a magnetic state that is 3 meV an atom lower, which isn't used.", "method": "Plane-wave PAW DFT in our DFT code. rev-vdW-DF2 made the structures and vibrations, from starts that learned potentials proposed, and r²SCAN+rVV10, optB88-vdW and RPBE are single points on those structures. optB88-vdW is close kin to rev-vdW-DF2, so their agreement shows little, and RPBE has no dispersion, so it binds large fragments too weakly. A star marks what is adsorbed. Each fragment is alone in its cell on a clean face, where a film that grows is crowded and rough. Energies are electronic, with no zero-point energy unless they say so. The slab is Rh64, with its lowest 32 atoms held, in a cell of 1.01 nm² by 22.5 Å, with a dipole correction. Its k-mesh is 2×2 shifted for structures and 3×3 shifted for energies, which are extrapolated from a Gaussian smearing of 0.2 eV. Each energy had a search for lower electronic states. rev-vdW-DF2's also tested for a magnet, and the other methods have spin only where it found one. Wavenumbers are with the slab held still, so by the reduced mass the stretch of a bond to one of its atoms is too low, by up to about half where that atom is much the lighter. Reactants and products are each at their lowest found, and apart, from runs that aren't among those timed here. Atoms count as bonded within 1.22 times the sum of their covalent radii plus 0.1 Å, and hollows of different stacking aren't told apart.", "search": "The learned potential PET-MAD began 36 scans and 80 guesses with the bonds half made, and refined the lowest. Another learned potential climbed from 32 copies of the lowest tops. DFT tried 1 of the lowest paths, and a lower one may exist. Moves between sites and conformers are taken to be faster than the step. One calculator jumped between all these structures, which is the likely cause of any warning on its trajectory's energy.", "known_errors": ["Against 15 barriers of small molecules on Ru, Rh, Ir and NiAl, derived from measurements (three are those of functionals that match molecular beams, one of them RPBE), the mean absolute error was 0.41 eV (46% of the mean size) in rev-vdW-DF2, 0.50 (55%) in r²SCAN+rVV10, 0.35 (39%) in optB88-vdW and 0.16 (18%) in RPBE. On average rev-vdW-DF2 put the 7 from the gas 0.56 eV (77%) too low, the 5 splittings on the surface 0.29 eV (31%) too low and the 3 recombinations 0.28 eV (22%) too high. In rev-vdW-DF2, 29 differences between them of over 0.2 eV (0.87 on average) were 58% off, and 86% had the right sign. So rev-vdW-DF2 missed our pass mark (0.2 eV and 25%, with differences under 50% off and 85% right in sign). RPBE met it. Trends between faces are barely tested. No measured case had a halogen, a precursor or a large ligand, or was on Mo or a silicide.", "A random 162 steps were searched again on PET-MAD alone, about three times as hard and from another seed. In rev-vdW-DF2 its top was over 0.1 eV lower (about 14% of a typical barrier) in 24, and that much higher in 11. Only 10 of the lower ones were converged saddles that lead to the products, and those were at most 0.5 eV lower.", "As a test of the program alone, VASP made r²SCAN+rVV10 single points on the same structures for 1099 steps of smaller fragments without spin. Its barriers differed from our DFT code's by a mean 0.004 eV (0.6% of their mean size), and by at most 0.03."], "outcome": "On the lowest proposed path DFT couldn't converge this step's saddle, so the barrier is only an estimate, which may be too high or too low. The top is no stationary point: DFT relaxed it with its reacting coordinates held where PET-MAD's path was highest, and with springs on any other bond within the adsorbate that was about to part. ", "reaction_energy_eV": {"rev-vdW-DF2": 2.16, "r²SCAN+rVV10": 2.32, "optB88-vdW": 2.12, "RPBE": 2.13, "range": "0.20 eV, 9% of their mean size (0.20 eV without RPBE)", "signs": "agree"}, "in_rev-vdW-DF2": {"apart": {"NH3*": "N to 1 Rh", "I*": "I to 3 Rh", "HI*": "I to 1 Rh", "NH2*": "N to 2 Rh"}, "at_the_top": {"bonds_to_the_slab_Å": {"N1–Rh(s)": [2.01], "I5–Rh(s)": [2.71, 2.71, 3.01]}, "own_bonds_Å": {"N1–H2": 1.03, "N1–H3": 1.03, "H4–I5": 1.7}, "bader_charge_e": -0.06, "bader_charges_e": {"N1": -0.98, "H2": 0.35, "H3": 0.35, "H4": 0.01, "I5": 0.2}, "work_function_eV": {"clean": 5.43, "with_it": 4.59}, "d_band_centre_of_the_bonded_atoms_when_clean_eV": -1.77, "largest_move_of_a_slab_atom_Å": 0.12, "wavenumbers_cm-1": "451i 45 46 57 97 282 298 450 513 561 731 1447 1580 3308 3417", "structure_Å": "N1 0.00 0.00 2.01; H2 0.03 0.96 2.37; H3 -0.84 -0.47 2.38; H4 1.62 -0.96 2.90; I5 3.01 -1.77 2.34; Rh(s) 0.51 -0.32 0.10; Rh(s) 1.91 -2.72 0.05; Rh(s) 3.28 -0.34 0.05; Rh(s) 4.66 -2.72 0.01"}}, "run_times": ["a search for a fragment's poses with the learned potential PET-MAD (68 atoms): 59 s on 16 vCPUs (AMD EPYC).", "a search for a step's saddles with the learned potential PET-MAD (69 atoms): 5,511 s on 16 vCPUs (Intel Xeon).", "rev-vdW-DF2 search for a saddle and its ends in our DFT code, with the learned potential PET-MAD choosing the steps (69 atoms): 2,077 s on 16 vCPUs (AMD EPYC).", "rev-vdW-DF2 relaxation of a slab in our DFT code (64 atoms): 27 s on 16 vCPUs (AMD EPYC).", "rev-vdW-DF2 single point on a slab in our DFT code, with a search for lower electronic states, 3 runs (64 to 69 atoms): 21 to 751 s each on 16 vCPUs (AMD EPYC, Intel Xeon).", "r²SCAN+rVV10 single point on a slab in our DFT code, with a search for lower electronic states, 2 runs (64 to 69 atoms): 103 to 512 s each on 16 vCPUs (AMD EPYC, Intel Xeon).", "optB88-vdW single point on a slab in our DFT code, with a search for lower electronic states, 2 runs (64 to 69 atoms): 43 to 151 s each on 16 vCPUs (AMD EPYC, Intel Xeon).", "RPBE single point on a slab in our DFT code, with a search for lower electronic states, 2 runs (64 to 69 atoms): 26 to 55 s each on 16 vCPUs (AMD EPYC).", "searches for saddles and their ends with a learned potential, and not DFT (69 atoms): 25 s on one shared H100.", "rev-vdW-DF2 force constants of an adsorbate by finite differences in our DFT code (69 atoms): 357 s on 16 vCPUs (AMD EPYC)."]}